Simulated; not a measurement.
{"formula": "K3BiPu2Se6", "space_group": "C2/m", "property": "magnetic ground state among collinear orders", "method": {"name": "r²SCAN+rVV10", "program": "dft", "known_error": "On compounds of Ce, Yb and the actinides in our tests, it told rightly whether a magnet has a net moment or is an antiferromagnet in 29 of 41, and gave moments to 30 of 43 that have no magnetic order. Its competing phases and elements may have used any of our builds. Put on one zero, their energies agreed within 0.13 meV per atom in nine of ten, but about one magnetic run in fifty ended in another state."}, "notes": ["The moments are spins alone, and a site's is that within a sphere whose radius is about 0.4 of its atom's shortest bond.", "A label such as Se1 counts that element's sites, in the structure's order.", "A partly filled 5f shell has several states in r²SCAN, and a calculation can end in one that is up to 0.1 eV per atom above the lowest, with another gap and another ranking of the magnetic orders.", "The moments on plutonium are the spins alone, without the orbital moment, which opposes the spin and is usually as large or larger. The real moments on plutonium, and their order, may be quite different, or they may vanish. With five 5f electrons plutonium's real moment is about 1 μB at most, and with six it is zero, so a larger spin here doesn't mean a larger real moment.", "r²SCAN puts the filled 5f levels of plutonium too high and the empty ones too low, so the real gap may be much wider than r²SCAN's. The ground state leaves out spin–orbit coupling, which may narrow or close its gap."], "caution": "Some of these results are doubtful; see the notes after them.", "values": {"magnetic_order": "antiferromagnetic", "kind_of_order_is_decided_in_this_method": true, "net_moment_μB_per_formula_unit": 0.0, "site_moments_μB": {"Pu": [4.83, -4.83], "Se1": [0.04, -0.04, 0.0], "Se2": [0.05, -0.05, 0.0]}}, "structure": {"cell": {"a": 7.437, "b": 12.872, "c": 7.928, "beta": 108.23}, "sites": [["K", "2a", 0, 0, 0], ["K", "4g", 0, 0.335, 0], ["Bi", "2d", 0, 0.5, 0.5], ["Pu", "4h", 0, 0.1669, 0.5], ["Se", "4i", 0.2354, 0, 0.7117], ["Se", "8j", 0.2383, 0.3323, 0.7123]], "relaxed_in": "r²SCAN+rVV10", "starting_structure": "a calculated one from the Alexandria database"}, "ground_state": {"method": "r²SCAN+rVV10", "program": "dft", "energy_above_hull_meV_per_atom": 0}, "notes_on_the_results": {"notes": ["By their coarse meshes of k-points, the list's energies can be several meV off.", "Spins are opposed in 1/3 of the Pu–Pu pairs at 4.29 Å.", "This is the lowest state found from 11 collinear starts. The list's distances and energies, per Pu, are from rougher runs with fewer k-points, on the structure relaxed from parallel spins. With the two compared states relaxed and with the full k-points, this state lies 5.1 meV per Pu below parallel spins. The list leaves out further states, from +5.7 up.", "In its magnetic order, a distortion shifts atoms by up to 0.02 Å, which is averaged out in the structure that is given.", "A further run with spin–orbit coupling didn't finish."]}}